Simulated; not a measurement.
{"formula": "V6PdSi", "space_group": "Pm-3", "property": "orbital make-up of the electronic states", "method": {"name": "r²SCAN, with Löwdin's projections of the states", "program": "our DFT code", "known_error": "In our tests on 61 crystals, our DFT code and VASP agreed within 0.05 eV on a centre and 1 point on a share nine times in ten, but another choice of orbitals often changes a share by 10 to 60% of itself, and typically moves a centre by 0.1 eV, or by 0.3 for an early metal's d and 0.7 for a metal's p."}, "notes": ["Our DFT code projects the states on free atoms' orbitals, made orthogonal by Löwdin's method, and our own script averages over energy, so counts and shares are approximate.", "A shell's centre is the mean energy of the middle 80% of its filled states, over all its element's atoms, and its marks are the means around their 10% and 90% points. Its count includes its share of the bonds, so a formally empty shell has one too.", "Energies are from the Fermi level, and states are counted down to −12 eV, or −17 for V 3d and Si 3p. A shell may have gaps between its marks, so its centre is a mean and needn't be a level. Weight in a distant band can pull a mark far out, and the centre too.", "Densities of states are of both spins, and are converged to about 5%, except beside narrow peaks and in dips. Those at the Fermi level are averaged over about 0.1 eV, so beside a steep edge they take in its tail.", "The rest of the states lies in shells that aren't named, such as most elements' outer s, or in no orbital, as between the atoms. Most metals' empty p shells aren't projected on, so their neighbours' counts and shares take in part of that weight."], "caution": "The crystal's structure or ground state is in some doubt; see the notes after the results.", "structure": {"cell": {"a": 4.734}, "sites": [["V", "6f", 0.2546, 0, 0.5], ["Pd", "1a", 0, 0, 0], ["Si", "1b", 0.5, 0.5, 0.5]], "relaxed_in": "r²SCAN", "starting_structure": "a calculated one from the Open Quantum Materials Database"}, "values": {"filled_shells": {"V 3d": {"electrons_per_atom": 4.0, "centre_eV": -1.65, "lower_mark_eV": -4.2, "upper_mark_eV": -0.3}, "Pd 4d": {"electrons_per_atom": 9.0, "centre_eV": -4.59, "lower_mark_eV": -5.1, "upper_mark_eV": -2.9}, "Si 3p": {"electrons_per_atom": 3.2, "centre_eV": -3.81, "lower_mark_eV": -5.6, "upper_mark_eV": -1.8}}, "states_at_the_fermi_level_per_eV_per_atom": 1.22, "mean_states_per_eV_per_atom_in_ranges_from_the_fermi_level": {"−1.5 to 0 eV": 1.19, "−0.3 to 0 eV": 1.21, "0 to 0.3 eV": 1.08, "0 to 1.5 eV": 0.86}, "shares_at_the_fermi_level_percent": {"V 3d": 83, "Pd 4d": 4, "Si 3p": 2, "the rest": 10}, "states_at_the_fermi_level_per_eV_per_atom_of_its_element": {"V 3d": 1.35, "Pd 4d": 0.4, "Si 3p": 0.23}}, "ground_state": {"method": "r²SCAN", "program": "our DFT code", "energy_above_hull_meV_per_atom": 32, "magnetic_order": "ferromagnetic", "kind_of_order_is_decided_in_this_method": false}, "notes_on_the_results": {"notes": ["Within 1.5 eV of the Fermi level the density of states, per eV and atom and averaged over about 0.1 eV, is highest (1.51) at −1.35 eV. It stays above half of that from −2.43 to +0.58 eV, which reaches beyond those 1.5 eV. Within 1.5 eV of the Fermi level it is lowest (0.55) at +0.70 eV.", "The remaining notes are on the crystal's structure and ground state.", "The magnetic order is undecided, since the lowest states are too close to rank with confidence. DFT often gives a metal weak moments that the real one lacks, so this one's may not be real."]}, "run_times": {"this_property": ["Our DFT code, r²SCAN single point with density of states (8 atoms, 8×8×8 k-mesh, 14×14×14 k-mesh for the density of states, spin-polarised): 18 s on 16 vCPUs (AMD EPYC)."]}}